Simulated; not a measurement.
{"formula": "As2P", "space_group": "C2/m", "property": "large polarons", "method": {"name": "r²SCAN+rVV10, by Fröhlich's model and Feynman's solution of it, from the band masses, the Born charges and the vibrations at Γ, with the response to a field in r²SCAN", "program": "dft", "known_error": "In our tests on six simple semiconductors and halides, the electrons' coupling lay within 20% of the value that follows from measurements in five (listed by Devreese, arXiv:cond-mat/0004497) and was half of it in CuCl (whose measured phonon we took from memory), and holes, edges of d or f bands and compounds of Pb, Bi or Po weren't tested."}, "notes": ["Spin–orbit coupling is left out. Where an edge is made of the levels of As, other than s levels, it can change that carrier's mass severalfold, and the other values change with the mass.", "Masses are in electron masses, at the polar phonons' energy from each band edge, and α is the Fröhlich coupling. The model leaves out short-range forces, which can trap a carrier whatever its α.", "Here k is in the reciprocal vectors of the cell that is given.", "The remaining notes are on the crystal's structure and ground state.", "The gap in r²SCAN+rVV10 is typically 20 to 30% too narrow, by our tests."], "caution": "Some of these results are doubtful; see the notes after them.", "values": {"electron_frohlich_coupling": null, "electron_polaron_binding_meV": null, "electron_polaron_mass_m_e": null, "hole_frohlich_coupling": null, "hole_polaron_binding_meV": null, "hole_polaron_mass_m_e": null, "mean_longitudinal_polar_phonon_meV": null}, "structure": {"cell": {"a": 13.554, "b": 3.495, "c": 7.327, "beta": 117.38}, "sites": [["As", "4i", 0.0669, 0, 0.4279], ["As", "4i", 0.3224, 0, 0.0627], ["P", "4i", 0.3149, 0, 0.3777]], "relaxed_in": "r²SCAN+rVV10", "starting_structure": "a calculated one from the Alexandria database"}, "ground_state": {"method": "r²SCAN+rVV10", "program": "dft", "energy_above_hull_meV_per_atom": 68, "magnetic_order": "none"}, "notes_on_the_results": {"notes": ["A polar vibration is so soft that the coupling depends on small errors in the forces. The lowest polar one lies at 52 cm⁻¹, and its kinetic energy is 94% As. Adding (2.5 meV)² to the square of each vibration's energy changes the coupling by more than our limit of 8%.", "ε∞ is 9.90 and ε₀ is 10.0, and 1/ε∞ − 1/ε₀, as a mean over directions, is 0.00166. The longitudinal polar modes that screen most lie between 7 and 39 meV. One mean stands for them only roughly. Of all this, only ε∞ counts as a value.", "Electrons, at the zone-boundary point k = (1, 0, −0.5): the conductivity mass is 0.20, and α uses ⟨√m⟩² = 0.23. Summed over the polar modes, α is 0.04, and with a mean phonon of 10 meV the length √(ħ/2mω) is 41.5 Å. The polaron is bound by 0.36 meV, and its mass is 0.20. By direction and band, the masses run from about 0.14 to 0.65 or more, so one mass stands for them only roughly. None of these numbers for the electrons counts as a value, since they rest on that soft vibration, and since in r²SCAN+rVV10 another valley at a point near k = (0.51, 0.41, −0.48), or a flat stretch of the band, lies within 0.05 eV of their edge, and the model leaves that out.", "Holes, at Γ: the conductivity mass is 0.44, and α uses ⟨√m⟩² = 0.52. Summed over the polar modes, α is 0.05, and with a mean phonon of 10 meV the length √(ħ/2mω) is 26.7 Å. The polaron is bound by 0.47 meV, and its mass is 0.44. With the band's anisotropy, the coupling is taken to add to the polaron's mass as α = 0.05 would in a round band. By direction and band, the masses run from about 0.22 to 1.5 or more, so one mass stands for them only roughly. None of these numbers for the holes counts as a value, since they rest on that soft vibration, and since in r²SCAN+rVV10 another valley at a point near k = (0.28, 0, 0.37), or a flat stretch of the band, lies within 0.05 eV of their edge, and the model leaves that out.", "With so narrow a calculated gap, ε∞ and a light band's mass can be far off, and the polarons' values with them.", "The remaining notes are on the crystal's structure and ground state.", "Another structure of this formula, one from Alexandria in space group Cm, lies 26 meV per atom below the crystal."]}, "run_times": {"this_property": ["r²SCAN+rVV10 finite-difference Γ-point phonons with their ground state (6 atoms, 144 k-points): 84 s on 16 vCPUs (Intel Xeon).", "r²SCAN DFPT permittivity and Born charges with their ground state (6 atoms, 144 k-points, 972-point k-mesh for the density and further k-points of its own for the field's response): 62 s on 16 vCPUs (AMD EPYC).", "r²SCAN+rVV10 single point with band energies, 4 runs (6 atoms, 64 k-points): from 8 s (bands at 5 k-points) to 20 s (bands at 105 k-points) on 4 vCPUs (Intel Xeon), summing to 58 s.", "Together these used 43 vCPU-minutes."]}}